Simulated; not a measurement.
{"formula": "La8PdSn2", "space_group": "C2/m", "property": "optical response and colour of a metal", "method": {"name": "r²SCAN", "program": "dft", "known_error": "In our tests on 21 metals, its reflectance near 633 nm missed the measured one by 4 percentage points in the median, but by 19 to 28 in copper, TiN and AuAl₂, and in an earlier test by 38 in VN."}, "notes": ["The spectrum is that of independent particles, without local fields or spin–orbit coupling. The free electrons' damping isn't calculated, but taken as 0.1 eV. The transitions between bands are smeared by 0.1 eV, and their lifetimes, which would smooth peaks and dips, are left out.", "A reflectance is a flat surface's at normal incidence, and the colour is that of its mirror reflection in daylight. They and ε are means over polarisations. The film is free-standing and has that mean ε, and the sunlight is AM1.5G. The sphere is far smaller than the wavelength, and a value for a range is a mean over photon energy.", "r²SCAN misplaces the f levels of La, so the transitions from or to them are unreliable.", "The lowest plasmon is taken as the first energy at which ε₁ rises through zero with an ε₂ under 2, or under 5 if that zero is sharp. The strongest peak of energy loss can lie far higher. Over 8 eV ε₁ often grazes zero, so the plasmon can be many eV wide, and another zero could have counted. Its energy hasn't been tested against measurement."], "structure": {"cell": {"a": 20.256, "b": 5.248, "c": 7.08, "beta": 107.09}, "sites": [["La", "4i", 0.0889, 0, 0.4572], ["La", "4i", 0.1505, 0, 0.9889], ["La", "4i", 0.2828, 0, 0.6921], ["La", "4i", 0.486, 0, 0.21], ["Pd", "2a", 0, 0, 0], ["Sn", "4i", 0.3231, 0, 0.2645]], "relaxed_in": "r²SCAN", "starting_structure": "a calculated one from the Alexandria database"}, "values": {"unscreened_plasma_energy_of_free_electrons_eV": 2.1, "least_unscreened_plasma_energy_over_polarisations_eV": 1.75, "polarisation_of_plasmon_and_onset": "in the direction in which the crystal conducts best", "lowest_plasmon_eV": 11.3, "interband_onset_eV": null, "reflectance_percent": {"450 nm": 53, "550 nm": 56, "633 nm": 57, "650 nm": 57}, "permittivity_at_633_nm": {"ε1": -3.7, "ε2": 19}, "interband_ε2": {"0.5 eV": 77, "0.75 eV": 55, "1 eV": 42, "1.25 eV": 33, "1.5 eV": 26, "2 eV": 19, "3 eV": 12, "5 eV": 5.4}, "plasmonic_quality_−ε1/ε2_at_633_nm": 0.2, "colour_CIELAB": {"L*": 79, "a*": 0, "b*": 3, "C*": 3}, "sunlight_absorbed_by_an_opaque_piece_percent": 40, "daylight_through_a_10_nm_film_percent": 25, "width_of_hyperbolic_range_eV": 0.0, "absorption_of_a_small_sphere_in_water_um2_per_um3": {"400 to 700 nm": 18, "700 to 1350 nm": 5.0}, "mean_interband_ε2_from_800_to_2500_nm": 44}, "ground_state": {"method": "r²SCAN", "program": "dft", "energy_above_hull_meV_per_atom": 44, "magnetic_order": "none"}, "notes_on_the_results": {"notes": ["The free electrons' plasma energy is 2.10 eV (2.3 along b, 2.2 at 4° from c and 1.8 nearly perpendicular to the bc plane). The plasmon is given for light polarised in the direction in which the crystal conducts best. That polarisation's ε₁ first rises through zero at 0.27 eV, but with an ε₂ of 128 that is too damped to count as a plasmon. The lowest zero that is sharp, or has little loss, is the plasmon at 11.30 eV.", "For light polarised in the direction in which the crystal conducts best, the ε₂ of the transitions between bands is already over 1 at 0.3 eV, the lowest energy that is looked at, so no onset is given. A clear window, in which it stays under 1 just above the plasmon, is looked for only where the plasmon lies under 5 eV.", "At 633 nm, depending on the polarisation, the reflectance runs from 55 to 58%, a contrast of 3 points.", "The absorption of a small sphere of it in water has no strong, clear peak between 0.5 and 5 eV, but rises to 95 μm² per μm³ by 5 eV. The sphere's plasmon needs ε₁ near −3.5 and a small ε₂.", "From 0.3 eV, the lowest energy that is looked at, to 1.03 eV, ε₁ is negative for one polarisation and positive for another. But to count as hyperbolic it has to be larger in size than ε₂ in both, and no such range is 0.05 eV wide. Within that stretch it comes nearest at 0.52 eV, where ε is −24 + 90i at 8° from c and 18 + 68i nearly perpendicular to the bc plane."]}, "run_times": {"this_property": ["r²SCAN single point with independent-particle optics (11 atoms, 196 k-points, 265 bands, k·p interpolation between the k-points): 80 s on 16 vCPUs (AMD EPYC)."]}}